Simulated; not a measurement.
{"material": "amorphous Fe₅₀Co₃₆B₁₄", "nominal_atomic_percent": {"B": 14.0, "Co": 36.0, "Fe": 50.0}, "how_its_cells_were_made": "The learned potential PET-OMat-S 1.0 cooled 4 melts of about 100 atoms (starting temperature 2600 to 2800 K) at 70 to 76 K/ps, with its pressure corrected to DFT's, to 45% of their starting temperature, and then to 300 K in a few ps. VASP, in r²SCAN at one k-point, with collinear spin from a ferromagnetic start, then relaxed each glass's atoms and volume at 0 K. So fast a quench leaves more disorder than a real glass has, and the composition may really crystallise or unmix.", "cell": "Number 2 of 4. One cell's values scatter about the glass's.", "atoms_in_the_cell": {"B": 14, "Co": 36, "Fe": 50}, "structure": {"method": "A learned potential's quench, relaxed in r²SCAN by VASP.", "cubic_cell_side_angstrom": 10.224, "positions_angstrom": {"B": [[9.87, 0.93, 5.85], [5.02, 2.72, 6.59], [5.3, 5.14, 4.59], [0.9, 1.99, 2.13], [8.38, 1.07, 1.09], [8.33, 6.35, 0.82], [1.16, 6.17, 4.29], [2.71, 4.2, 1.07], [1.15, 0.61, 6.64], [3.82, 0.52, 7.91], [2.5, 3.26, 4.7], [6.98, 5.21, 7.3], [8.09, 8.1, 5.87], [0.58, 4.39, 7.58]], "Co": [[8.13, 1.88, 7.03], [2.86, 2.65, 2.52], [4.01, 9.65, 5.64], [1.01, 2.06, 4.23], [0.72, 3.66, 1.0], [5.78, 0.85, 7.35], [6.24, 8.78, 5.6], [6.54, 0.2, 1.19], [2.97, 5.14, 8.97], [8.11, 7.53, 9.42], [5.71, 9.65, 3.44], [3.98, 5.93, 0.93], [8.18, 8.46, 3.88], [1.48, 3.44, 9.1], [6.26, 6.86, 0.31], [8.69, 9.65, 9.94], [9.24, 2.43, 2.44], [10.14, 1.51, 0.22], [5.3, 5.17, 9.07], [7.78, 6.26, 2.81], [8.6, 6.77, 7.26], [4.02, 0.35, 1.55], [1.76, 0.22, 2.43], [7.55, 1.18, 9.2], [8.74, 2.41, 4.86], [0.39, 2.53, 6.83], [5.42, 2.11, 2.4], [2.15, 7.7, 5.31], [6.18, 7.02, 7.76], [6.18, 9.11, 9.52], [2.71, 6.66, 2.94], [4.25, 7.46, 9.43], [1.56, 5.87, 0.77], [2.14, 9.15, 7.48], [9.6, 9.8, 1.81], [1.02, 9.73, 9.95]], "Fe": [[0.71, 4.36, 5.38], [3.05, 1.59, 6.21], [1.74, 10.02, 4.88], [3.44, 8.81, 3.44], [10.11, 6.21, 2.39], [2.26, 8.3, 1.28], [4.26, 4.55, 2.75], [8.88, 4.5, 6.78], [7.72, 5.13, 9.29], [3.07, 5.35, 4.9], [6.02, 1.41, 5.05], [3.36, 9.66, 9.66], [9.04, 4.52, 3.97], [10.1, 8.24, 8.36], [4.84, 8.91, 7.63], [6.48, 3.21, 8.25], [4.5, 3.4, 0.43], [0.7, 8.25, 3.41], [6.3, 4.85, 1.29], [2.63, 3.97, 6.84], [0.98, 6.37, 6.94], [7.17, 2.7, 0.72], [3.71, 1.05, 3.91], [9.5, 6.7, 4.97], [4.49, 3.25, 4.73], [10.07, 8.93, 6.05], [1.93, 7.42, 9.19], [4.96, 4.91, 6.71], [9.8, 0.46, 8.06], [9.26, 3.14, 8.91], [2.49, 1.81, 0.4], [4.62, 7.17, 5.23], [7.68, 9.22, 7.68], [7.55, 8.36, 1.61], [8.79, 4.4, 1.3], [6.82, 3.71, 5.74], [4.82, 8.41, 1.38], [10.13, 5.68, 9.22], [3.97, 2.7, 8.39], [3.44, 6.7, 7.27], [5.17, 1.19, 9.78], [10.09, 7.75, 0.62], [7.03, 6.23, 5.27], [1.53, 4.44, 3.08], [7.54, 1.0, 3.13], [6.76, 3.81, 3.38], [1.92, 1.26, 8.41], [9.79, 0.23, 3.89], [7.99, 0.05, 5.54], [5.5, 6.75, 3.06]]}}, "density": {"method": "The volume that VASP's r²SCAN gave after the learned potential's quench.", "known_error": "Against 31 measured amorphous metals it was 3% high on average, and its root-mean-square error in a change was 9%.", "g_per_cm3": 7.87}}